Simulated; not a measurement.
{"formula": "Hf5NbRu4", "space_group": "P4/mmm", "property": "optical response and colour of a metal", "method": {"name": "r²SCAN", "program": "dft", "known_error": "In our tests on 21 metals, its reflectance near 633 nm missed the measured one by 4 percentage points in the median, but by 19 to 28 in copper, TiN and AuAl₂, and in an earlier test by 38 in VN."}, "notes": ["The spectrum is that of independent particles, without local fields or spin–orbit coupling. The free electrons' damping isn't calculated, but taken as 0.1 eV. The transitions between bands are smeared by 0.1 eV, and their lifetimes, which would smooth peaks and dips, are left out.", "A reflectance is a flat surface's at normal incidence, and the colour is that of its mirror reflection in daylight. They and ε are means over polarisations. The film is free-standing and has that mean ε, and the sunlight is AM1.5G. The sphere is far smaller than the wavelength, and a value for a range is a mean over photon energy. The dip is the lowest clear local minimum from 390 to 750 nm, and its place is only rough.", "The lowest plasmon is taken as the first energy at which ε₁ rises through zero with an ε₂ under 2, or under 5 if that zero is sharp. The strongest peak of energy loss can lie far higher. Over 8 eV ε₁ often grazes zero, so the plasmon can be many eV wide, and another zero could have counted. Its energy hasn't been tested against measurement."], "structure": {"cell": {"a": 3.232, "c": 16.715}, "sites": [["Hf", "1a", 0, 0, 0], ["Hf", "2g", 0, 0, 0.1938], ["Hf", "2g", 0, 0, 0.3867], ["Nb", "1d", 0.5, 0.5, 0.5], ["Ru", "2h", 0.5, 0.5, 0.0965], ["Ru", "2h", 0.5, 0.5, 0.2894]], "relaxed_in": "r²SCAN", "starting_structure": "a calculated one from the Alexandria database"}, "values": {"unscreened_plasma_energy_of_free_electrons_eV": 4.14, "least_unscreened_plasma_energy_over_polarisations_eV": 3.04, "polarisation_of_plasmon_and_onset": "across c", "lowest_plasmon_eV": 13.35, "interband_onset_eV": null, "reflectance_percent": {"450 nm": 47, "550 nm": 52, "633 nm": 56, "650 nm": 56}, "permittivity_at_633_nm": {"ε1": 2.4, "ε2": 25}, "dip_in_reflectance": {"wavelength_nm": 430, "reflectance_percent": 45}, "interband_ε2": {"0.5 eV": 52, "0.75 eV": 40, "1 eV": 32, "1.25 eV": 28, "1.5 eV": 25, "2 eV": 24, "3 eV": 16, "5 eV": 13}, "colour_CIELAB": {"L*": 77, "a*": 1, "b*": 5, "C*": 5}, "sunlight_absorbed_by_an_opaque_piece_percent": 44, "daylight_through_a_10_nm_film_percent": 22, "width_of_hyperbolic_range_eV": 0.0, "absorption_of_a_small_sphere_in_water_um2_per_um3": {"400 to 700 nm": 13, "700 to 1350 nm": 4.8}, "mean_interband_ε2_from_800_to_2500_nm": 34}, "ground_state": {"method": "r²SCAN", "program": "dft", "energy_above_hull_meV_per_atom": 21, "magnetic_order": "none"}, "notes_on_the_results": {"notes": ["The free electrons' plasma energy is 4.14 eV (4.6 across c and 3.0 along c). The plasmon is given for light polarised across c, where the crystal conducts best. That polarisation's ε₁ first rises through zero at 1.41 eV, but with an ε₂ of 24 that is too damped to count as a plasmon. The lowest zero that is sharp, or has little loss, is the plasmon at 13.35 eV.", "For light polarised across c, the ε₂ of the transitions between bands is already over 1 at 0.3 eV, the lowest energy that is looked at, so no onset is given. A clear window, in which it stays under 1 just above the plasmon, is looked for only where the plasmon lies under 5 eV.", "The absorption of a small sphere of it in water has no strong, clear peak between 0.5 and 5 eV, but rises to 40 μm² per μm³ by 5 eV. The sphere's plasmon needs ε₁ near −3.5 and a small ε₂.", "From 0.60 eV to 1.40 eV, ε₁ is negative for one polarisation and positive for another, and that is the widest of several such stretches. But to count as hyperbolic it has to be larger in size than ε₂ in both, and no such range is 0.05 eV wide. Within that stretch it comes nearest at 1.24 eV, where ε is −8.1 + 29i across c and 14 + 30i along c."]}, "run_times": {"this_property": ["r²SCAN single point with independent-particle optics (10 atoms, 507 k-points, 207 bands, k·p interpolation between the k-points): 3.1 min on 4 vCPUs (AMD EPYC)."]}}